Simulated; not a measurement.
{"formula": "CaCoTeO6", "space_group": "C2", "property": "refractive index and optical absorption", "method": {"name": "r²SCAN+U by independent particles, moved to HSE06's gap, without excitons, local fields, phonons or spin–orbit coupling", "program": "our DFT code", "known_error": "We have no test on magnets, and in our tests on 54 other crystals with direct gaps over 1.2 eV, it missed the refractive index measured below the gap by 3% on average."}, "notes": ["In a magnet one shift for all transitions is crude, and those within an ion's own shell, which colour many such crystals, are missing. If p, d or f levels of Te form a band edge, spin–orbit coupling mixes them, which can brighten a weak or forbidden transition, though not one that parity forbids, and can shrink the spread between polarisations.", "The onsets share the error of HSE06's gap. In our tests on 44 magnetic insulators of 3d metals, HSE06 missed the measured gap, mostly an edge of absorption, by 0.7 eV on average, and was usually too wide.", "Coordinates of k are in the reciprocal axes of the conventional cell.", "The remaining notes are on the crystal's structure and ground state.", "The crystal's structure is within 0.1 Å of space group P312.", "In our tests on oxides, the gap in r²SCAN with a U missed measured ones by 0.5 eV on average, and was about as often too wide as too narrow.", "r²SCAN+U can choose the wrong magnetic order, or give one to a crystal that really has none.", "With a U, an order of the d orbitals can distort a crystal far more than it really does."], "caution": "The crystal's structure or ground state is in some doubt; see the notes after the results.", "structure": {"cell": {"a": 5.028, "b": 8.603, "c": 5.085, "beta": 90.57}, "sites": [["Ca", "2a", 0, 0, 0], ["Co", "2b", 0, 0.6699, 0.5], ["Te", "2b", 0, 0.331, 0.5], ["O", "4c", 0.129, 0.5019, 0.7071], ["O", "4c", 0.1795, 0.8087, 0.7086], ["O", "4c", 0.1908, 0.1835, 0.7113]], "relaxed_in": "r²SCAN+U (U = 2.3 eV on Co)", "starting_structure": "a guess, made by putting other elements into a structure that a learned potential had relaxed, and scaling its cell"}, "values": {"refractive_index_at_long_wavelengths": 2.13, "electronic_permittivity": 4.54, "refractive_index_at_589_nm": 2.25, "refractive_index_at_589_nm_by_polarisation": {"at 17° from c": 2.06, "at 18° from a": 2.3, "along b": 2.38}, "birefringence_at_long_wavelengths": 0.244, "birefringence_at_589_nm": 0.318, "abbe_number": 11, "onset_of_direct_absorption_at_1_per_μm_eV": 2.93, "onset_above_band_gap_eV": 0.06, "onset_of_direct_absorption_at_10_per_μm_eV": 3.42, "direct_absorption_at_589_nm_per_μm": 0, "efficiency_of_an_ideal_solar_cell_0.5_μm_thick_by_direct_absorption_percent": 5.5}, "ground_state": {"method": "r²SCAN+U", "program": "our DFT code", "energy_above_hull_meV_per_atom": 7, "magnetic_order": "ferromagnetic", "kind_of_order_is_decided_in_this_method": false}, "repeats": [{"of": "an absorption spectrum", "report": ["Optical spectrum by independent particles, in VASP with r²SCAN+U, on the structure that r²SCAN+U relaxed in our DFT code, without excitons, local fields, phonons or spin–orbit coupling. It takes from our DFT code what the highest bands add to ε₁. VASP's own direct gap at our DFT code's k-point is 1.75 eV, against 1.68 in our DFT code. VASP's spectrum is moved to the first run's gaps in HSE06, which weren't repeated here.", "It gives: Kane energy of the transition across the least direct gap, 0.10 eV; photon energy at which absorption reaches 1 per μm, 2.94 eV; height of the onset of absorption above the band gap, 0.08 eV; absorption coefficient at 589 nm, 0.00 per μm; spread of the onset of absorption between polarisations, 0.19 eV; refractive index at 589 nm, 2.24; birefringence at 589 nm, 0.314; electronic permittivity by independent particles, 4.52; Abbe number, 10.8; long-wave birefringence by independent particles, 0.240; limiting solar efficiency of a film 500 nm thick, 5.2%."]}], "notes_on_the_results": {"notes": ["Every transition is moved up by 1.18 eV, which makes the least direct gap 2.87 eV, as in HSE06. That is also its band gap.", "The transition across r²SCAN+U's least direct gap, at the zone-boundary point k = (0, 1, 0), is weak: its Kane energy 2|p|²/m is 0.09 eV, as a mean over polarisations. The first transition at that point whose mean Kane energy is 1 eV or more lies 2.20 eV higher.", "Some polarisation reaches 1 per μm at 2.88 eV, and at 3.09 eV all of them do, a spread of 0.21 eV. The first polarisation lies at 18° from a and the last at 29° from c, 79° apart.", "Up to 10 eV, the mean ε₂, smoothed, has peaks of 4.6 at 4.2 eV, 3.6 at 5.5 eV and 4.7 at 6.5 eV.", "Sunlight (AM1.5G) offers 2.6 mA/cm² above the band gap of 2.87 eV, of which a film 500 nm thick on a mirror, with no reflection at its front, absorbs 2.3. With only the radiative loss of a perfect absorber with that gap, a film's efficiency would be 5.5%.", "The remaining notes are on the crystal's structure and ground state.", "The crystal's relaxation began in space group P312 with 9 atoms in the primitive cell, and didn't keep that symmetry.", "The magnetic order is undecided, since the lowest states are too close to rank with confidence.", "The gap depends on the order: in r²SCAN+U and on the same k-points, another state, with opposed spins and no net moment, has a gap that is 0.07 eV wider."]}, "run_times": {"this_property": ["Our DFT code, HSE06 single point with band energies (9 atoms, 63 k-points, bands at 8 k-points, spin-polarised): 49 s on 16 vCPUs (AMD EPYC).", "Our DFT code, r²SCAN+U single point with independent-particle optics, 2 runs (9 atoms, 360 k-points, spin-polarised): 43 s (1 k-point for the optics, 24 empty bands) and 2.7 min (36 empty bands) on 16 vCPUs (AMD EPYC).", "Together these used 68 vCPU-minutes."]}}